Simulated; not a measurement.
{"formula": "CaRhIrGe2", "space_group": "I-4m2", "property": "relaxed structure and formation energy", "method": {"name": "r²SCAN", "program": "our DFT code", "known_error": "On alloys and other crystals with few anions or none in our tests, it missed measured formation enthalpies by 0.05 eV per atom and volumes by 1.5% on average. Its competing phases and elements may have used one too. Put on one zero, their energies agreed within 0.13 meV per atom in nine of ten, but about one magnetic run in fifty ended in another state."}, "notes": ["A learned potential took the relaxation's first steps, and DFT finished it. No distortion of lower symmetry was looked for, except any that an order of spins or orbitals brings, so the crystal may be unstable against one.", "The values with spin–orbit coupling rest on a further run, with no atom moved. All the others leave it out. In our tests on six compounds, our DFT code and VASP differed by 0.01 eV per atom on average in the coupling's effect on the formation energy.", "The hull is built from a list of measured and predicted phases of these elements, in the same method. Most of those were relaxed by a learned potential and then loosely by DFT, which in a few left the potential's cell as it was.", "In our tests the cohesive energies of 22 transition metals missed by 0.4 eV per atom on average, and a compound carries its elements' errors in proportion.", "The states at the Fermi level are averaged over about 0.1 eV.", "The formation energy is relative to fcc Ca, fcc Rh, fcc Ir and diamond Ge.", "Our list of phases has no other structure of this formula, so none was compared."], "values": {"formation_energy_eV_per_atom": -0.807, "energy_above_hull_meV_per_atom": 0, "cohesive_energy_eV_per_atom": 5.29, "band_gap_eV": 0.0, "states_at_fermi_level_per_eV_per_atom": 0.25, "unenhanced_sommerfeld_coefficient_mJ_per_K2_per_mol_of_atoms": 0.6, "density_g_per_cm3": 8.91, "volume_Å3_per_atom": 17.9, "magnetic_order": "none", "formation_energy_with_spin_orbit_eV_per_atom": -0.797, "band_gap_with_spin_orbit_eV": 0.0, "states_at_fermi_level_with_spin_orbit_per_eV_per_atom": 0.26, "dimensions_of_bonding": 3, "is_polar": false, "nearest_neighbours_Å": {"Ir–Ge": 2.44, "Rh–Ge": 2.44, "Ca–Ge": 3.21}, "neighbours": {"Ca": "8 Ge at 3.21 Å, 4 Rh at 3.32 Å and 4 Ir at 3.32 Å", "Rh": "4 Ge at 2.44 Å, 4 Ir at 2.94 Å and 4 Ca at 3.32 Å", "Ir": "4 Ge at 2.44 Å, 4 Rh at 2.94 Å and 4 Ca at 3.32 Å", "Ge": "2 Rh at 2.44 Å, 2 Ir at 2.44 Å, 1 Ge at 2.62 Å and 4 Ca at 3.21 Å"}, "lowest_mixture_of_other_formulas": [{"formula": "Ca2Rh3IrGe4", "space_group": "P-4m2", "share_of_atoms": 0.667, "formation_energy_eV_per_atom": -0.837, "structure_is_by_analogy": true}, {"formula": "CaIr2Ge2", "space_group": "I4/mmm", "share_of_atoms": 0.333, "formation_energy_eV_per_atom": -0.736, "structure_is_from": "the Materials Project"}], "energy_above_that_mixture_meV_per_atom": -4}, "structure": {"cell": {"a": 4.151, "c": 10.388}, "sites": [["Ca", "2a", 0, 0, 0], ["Rh", "2c", 0, 0.5, 0.25], ["Ir", "2d", 0, 0.5, 0.75], ["Ge", "4e", 0, 0, 0.3741]], "relaxed_in": "r²SCAN", "before_relaxation": {"source": "a calculated one from the Open Quantum Materials Database", "space_group": "I-4m2", "cell": {"a": 4.183, "c": 10.439}, "sites": [["Ca", "2a", 0, 0, 0], ["Rh", "2c", 0, 0.5, 0.25], ["Ir", "2d", 0, 0.5, 0.75], ["Ge", "4e", 0, 0, 0.3751]]}}, "notes_on_the_results": {"notes": ["The relaxed crystal is itself among the listed phases, one from Alexandria.", "No lower state came from starting with parallel or opposed spins."]}, "run_times": {"relaxation_and_ground_state": ["The learned potential PET-MAD, first guess at the structure, which DFT may not use (5 atoms): 17 s on 4 vCPUs (AMD EPYC).", "Our DFT code, r²SCAN single point, 10 runs: from 7 s (5 atoms, 392 k-points, light settings) to 34 s (10 atoms, 200 k-points, spin-polarised, light settings) on 4 vCPUs (AMD EPYC), summing to 2.7 min.", "Our DFT code, r²SCAN single point (10 atoms, 288 k-points, spin-polarised, light settings): 22 s on 16 vCPUs (AMD EPYC).", "Our DFT code, r²SCAN relaxation (5 atoms, 512 k-points, 5 steps): 19 s on 4 vCPUs (AMD EPYC).", "Our DFT code, r²SCAN single point with band energies (5 atoms, 512 k-points, bands at 210 k-points): 25 s on 4 vCPUs (AMD EPYC).", "Our DFT code, r²SCAN single point with density of states (5 atoms, 243 k-points, 1,944-point k-mesh for the density of states): 15 s on 4 vCPUs (AMD EPYC).", "Our DFT code, r²SCAN+SOC single point with density of states (5 atoms, 243 k-points, 1,944-point k-mesh for the density of states): 15 s on 16 vCPUs (AMD EPYC).", "Together these used 26 vCPU-minutes."]}}